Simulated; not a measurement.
{"formula": "Tl2CuUBr8", "space_group": "P2/m", "property": "magnetic ground state among collinear orders", "method": {"name": "r²SCAN+U (U = 1 eV on uranium)", "program": "dft", "known_error": "On oxides and halides of Ce and uranium we have tested it on only two measured magnets, which are too few to give its error."}, "notes": ["The moments are spins alone, and a site's is that within a sphere whose radius is about 0.4 of its atom's shortest bond.", "A label such as Br2 counts that element's sites, in the structure's order.", "The values with spin–orbit coupling rest on a further run, with no atom moved and the spins started along c. All the others leave it out. A small change in an actinide's spin doesn't show that the coupling matters little.", "r²SCAN binds monovalent Cu in halides too weakly against divalent Cu and the metal, by 0.3 to 0.5 eV for each Cu atom in our tests against measurement. So it makes the real CuCl, CuBr and CuI unstable, and halides with less Cu too stable.", "The moments on uranium are the spins alone, without the orbital moment, which opposes the spin and is usually as large or larger. The real moments on uranium, and their order, may be quite different, or they may vanish.", "In our tests on UO₂, CeO₂ and CeF₃, the gap in r²SCAN+U was about 1 to 3 eV too narrow (against the measured gaps in Chen and Kaltsoyannis, J. Phys. Chem. C 126, 11426, 2022; Lukens et al., Chemical Science, 2023; and Itoh et al., Journal of Luminescence, 2009)."], "caution": "Some of these results are doubtful; see the notes after them.", "structure": {"cell": {"a": 6.903, "b": 9.576, "c": 6.819, "beta": 96.48}, "sites": [["Tl", "2i", 0, 0.2243, 0], ["Cu", "1g", 0.5, 0, 0.5], ["U", "1h", 0.5, 0.5, 0.5], ["Br", "2m", 0.2098, 0, 0.3081], ["Br", "2n", 0.1499, 0.5, 0.2709], ["Br", "4o", 0.3727, 0.2926, 0.7246]], "relaxed_in": "r²SCAN+U (U = 1 eV on uranium)", "starting_structure": "a calculated one from the Alexandria database"}, "values": {"magnetic_order": "antiferromagnetic", "kind_of_order_is_decided_in_this_method": false, "net_moment_μB_per_formula_unit": 0.0, "site_moments_μB": {"Cu": [0.16, -0.16], "U": [1.47, -1.47], "Br2": [0.05, -0.05], "Br3": [0.06, -0.06]}, "with_spin_orbit": {"sizes_of_spin_moments_μB": {"Cu": 0.12, "U": 1.29}}, "without_it_on_the_same_k_points": {"sizes_of_spin_moments_μB": {"Cu": 0.16, "U": 1.47}}, "list_of_orders": [{"order": "the ground state's order (spins opposed in all of the U–U pairs at 6.82 Å, none at 6.90 Å and none at 9.58 Å)", "energy_meV_per_magnetic_atom": -0.7}, {"order": "spins opposed in none of the U–U pairs at 6.82 Å, all at 6.90 Å and none at 9.58 Å", "energy_meV_per_magnetic_atom": -0.6}, {"order": "parallel spins", "energy_meV_per_magnetic_atom": 0}, {"order": "spins opposed in all of the U–U pairs at 6.82 Å, all at 6.90 Å and none at 9.58 Å", "energy_meV_per_magnetic_atom": 0.2}]}, "ground_state": {"method": "r²SCAN+U", "program": "dft", "energy_above_hull_meV_per_atom": 95}, "notes_on_the_results": {"notes": ["By their coarse meshes of k-points, the list's energies can be several meV off.", "The magnetic order is undecided, since the lowest states are too close to rank with confidence. One of them has a net moment of 1.0 μB per formula unit, and the values are for another. Spins are opposed in all of the U–U pairs at 6.82 Å and in none at 6.90 Å. The spins form alternating (001) layers, 6.8 Å apart. With its spins parallel, the net moment is 1.00 μB per formula unit, which counts the spin outside the spheres too.", "This is the lowest state found from 14 collinear starts. The list's distances and energies, per U, are from rougher runs with fewer k-points, on the structure relaxed from parallel spins. With the full k-points, and relaxed only where that promised a gain, this state lies 0.5 meV per U below parallel spins. Relaxing this order promised next to no gain, so its structure is the one to which the parallel start relaxed. The list leaves out further states, from +5.3 up.", "The electrons with a U may settle in several states, and this is the lowest that a search found in this cell."]}}